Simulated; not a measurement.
{"formula": "YCu3Co4O12", "space_group": "Im-3", "property": "effective masses", "method": {"name": "r²SCAN+U without spin–orbit coupling or phonons, as the bare bands' conductivity masses, averaged over each edge's carriers at 300 K", "program": "The DFT code and BoltzTraP2 26.3.1"}, "notes": ["The distance to the next band is the least at one k-point, among the states within 0.1 eV of the edge.", "Coordinates of k are in the reciprocal axes of the conventional cell.", "The remaining notes are on the crystal's structure and ground state.", "r²SCAN binds monovalent Cu in oxides too weakly against divalent Cu and the metal, by about 0.1 eV for each Cu atom in our test against measurement. So it makes Cu₂O unstable against CuO and Cu, though the real one is stable.", "In a compound of low-spin Fe, Co or Ni without moments, the gap in r²SCAN+U can be too wide as well as too narrow."], "caution": "Some of these results are doubtful; see the notes after them.", "values": {"electron_mass_mₑ": 2.3, "electron_density_of_states_mass_mₑ": 5.1, "effective_density_of_conduction_states_at_300_K_per_cm3": 2.9e+20, "conduction_bottom_at": "Γ", "distance_to_the_next_conduction_band_eV": 0.0, "hole_mass_mₑ": 5.4, "hole_density_of_states_mass_mₑ": 14, "effective_density_of_valence_states_at_300_K_per_cm3": 1.4e+21, "valence_top_at": "near k = (0.25, 0, 0)", "distance_to_the_next_valence_band_eV": 0.0}, "structure": {"cell": {"a": 7.091}, "sites": [["Y", "2a", 0, 0, 0], ["Cu", "6b", 0, 0.5, 0.5], ["Co", "8c", 0.25, 0.25, 0.25], ["O", "24g", 0, 0.1727, 0.3053]], "relaxed_in": "r²SCAN+U (U = 2.3 eV on Co)", "starting_structure": "a calculated one from the Materials Project"}, "ground_state": {"method": "r²SCAN+U", "program": "dft", "energy_above_hull_meV_per_atom": 13, "magnetic_order": "none"}, "notes_on_the_results": {"notes": ["Three bands meet at the conduction bottom, to within 5 meV.", "The valence band comes within 0.02 eV of its top at Γ too.", "The gap of these bands, 0.94 eV, is well under HSE06's with spin–orbit coupling, 2.16, but HSE06 can overstate the gaps of such compounds, so either may be the nearer.", "The remaining notes are on the crystal's structure and ground state.", "One compound that might be among its lowest competing phases, Cu₅Co₁₉O₃₂ (structure by analogy, space group R3m, with 56 atoms in its primitive cell), went uncalculated, so the energy above the hull may be too low."], "on_the_method": {"known_error": "We have no test on bands as narrow as its holes', whose masses depend strongly on the functional and the U, and whose real carriers often hop as small polarons."}}, "run_times": {"this_property": ["r²SCAN+U single point with band energies, 5 runs (20 atoms, 6×6×6 k-mesh): from 11 s (bands at 51 k-points) to 31 s (bands at 320 k-points) on 16 vCPUs (AMD EPYC), summing to 1.9 min.", "r²SCAN+U single point with band energies (20 atoms, 6×6×6 k-mesh, bands at 1 k-point): 24 s on 4 vCPUs (AMD EPYC).", "BoltzTraP2, band interpolation and Boltzmann transport (20 atoms, 9 bands, 549 irreducible k-points): 9 s on 4 vCPUs (AMD EPYC).", "Together these used 33 vCPU-minutes."]}}